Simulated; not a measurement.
{"formula": "K2PbGeBr6", "space_group": "R3", "property": "electric field gradients and quadrupole couplings", "method": {"name": "r²SCAN+rVV10", "program": "dft", "known_error": "In our tests on 74 crystals, 83 quadrupole couplings of various elements lay typically 10% from the measured ones, and within 25% four times in five, though small ones can be far off."}, "notes": ["The gradients are for atoms at rest. Vzz is the tensor's principal value of largest size. A coupling is the size of eQVzz/h, for the isotope's tabulated quadrupole moment Q (Stone, IAEA, INDC(NDS)-0833, 2021). A site's number counts its element's sites in the structure's order.", "Spin–orbit coupling is left out, which can move the gradients at and beside Pb. In our tests it moved some heavy elements' by next to nothing, and Bi's in Bi₂Se₃ by over half.", "We haven't compared a gradient at Pb with measurement, so the known error doesn't cover it.", "The remaining notes are on the crystal's structure and ground state.", "Without spin–orbit coupling, the gap in r²SCAN+rVV10 of a halide of Tl or Pb is typically about 10% too narrow.", "With spin–orbit coupling a gap in r²SCAN+rVV10 is usually too narrow, so it needn't be nearer the real one than the gap without."], "structure": {"cell": {"a": 7.859, "c": 19.363}, "sites": [["K", "3a", 0, 0, 0], ["K", "3a", 0, 0, 0.4979], ["Pb", "3a", 0, 0, 0.2185], ["Ge", "3a", 0, 0, 0.7166], ["Br", "9b", 0.0035, 0.4055, 0.4594], ["Br", "9b", 0.0811, 0.7227, 0.2974]], "relaxed_in": "r²SCAN+rVV10", "starting_structure": "a calculated one from the Alexandria database"}, "values": {"sites": {"K1": {"Vzz_1e21_V_per_m2": 1.13, "asymmetry": 0.0, "isotope": "39K", "quadrupole_coupling_size_MHz": 1.65, "highest_NQR_line_MHz": 0.823}, "K2": {"Vzz_1e21_V_per_m2": 0.81, "asymmetry": 0.0, "isotope": "39K", "quadrupole_coupling_size_MHz": 1.18, "highest_NQR_line_MHz": 0.589}, "Pb": {"Vzz_1e21_V_per_m2": 2.3, "asymmetry": 0.0}, "Ge": {"Vzz_1e21_V_per_m2": 0.28, "asymmetry": 0.0, "isotope": "73Ge", "quadrupole_coupling_size_MHz": 1.33, "highest_NQR_line_MHz": 0.221}, "Br1": {"Vzz_1e21_V_per_m2": 21.9, "asymmetry": 0.13, "Vzz_axis": "towards a neighbouring Ge", "isotope": "79Br", "quadrupole_coupling_size_MHz": 164, "highest_NQR_line_MHz": 82.0}, "Br2": {"Vzz_1e21_V_per_m2": 21.9, "asymmetry": 0.12, "Vzz_axis": "at 13° to its shortest bond (to Ge)", "isotope": "79Br", "quadrupole_coupling_size_MHz": 164, "highest_NQR_line_MHz": 82.1}}}, "ground_state": {"method": "r²SCAN+rVV10", "program": "dft", "energy_above_hull_meV_per_atom": 51, "magnetic_order": "none"}, "notes_on_the_results": {"notes": ["By Löwdin's projections, Br1's p orbital along the axis of Vzz holds 1.65 electrons, and the two across it 1.92 each on average; Br2's p orbital along the axis of Vzz holds 1.65 electrons, and the two across it 1.92 each on average. These counts move charge from anions to cations, so they compare only between sites with like neighbours, and to about 0.03 electron. In our tests such counts followed large changes of a gradient, but not always those of about 10%."]}, "run_times": {"this_property": ["r²SCAN+rVV10 single point with electric field gradients (10 atoms, 5×5×5 k-mesh): 39 s on 4 vCPUs (Intel Xeon).", "r²SCAN+rVV10 single point (10 atoms, 5×5×5 k-mesh): 37 s on 4 vCPUs (Intel Xeon).", "Together these used 5.1 vCPU-minutes."]}}